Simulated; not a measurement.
{"formula": "Ba2YWO6", "space_group": "P4_2/m", "property": "relaxed structure and formation energy", "method": {"name": "r²SCAN+U (U = 3 eV on W)", "program": "dft", "known_error": "On oxides and halides with a U in our tests, it missed measured formation enthalpies by 0.03 eV per atom and volumes by 1% on average. Its competing phases and elements may have used any of our builds. Put on one zero, their energies agreed within 0.13 meV per atom in nine of ten, but about one magnetic run in fifty ended in another state."}, "notes": ["A learned potential took the relaxation's first steps, and DFT finished it. No distortion of lower symmetry was looked for, except any that an order of spins or orbitals brings, so the crystal may be unstable against one.", "The values with spin–orbit coupling rest on a further run, with no atom moved and the spins started along c. All the others leave it out.", "The hull is built from a list of measured and predicted phases of these elements, in the same method. Most of those were relaxed by a learned potential and then loosely by DFT, which in a few left the potential's cell as it was.", "The energies of the metals with a U, and of O₂, F₂ and Cl₂, each have a shift that is fitted to measured formation enthalpies.", "A label such as Ba1 counts that element's sites, in the structure's order.", "The crystal's structure is within 0.1 Å of space group I4/m.", "The formation energy is relative to bcc Ba, hcp Y (ferromagnetic in r²SCAN, unlike the real metal; the moments lower that metal by about 40 meV per Y atom), W's fitted energy and O₂'s fitted energy.", "The formation energy isn't corrected for spin–orbit coupling.", "The gap in r²SCAN+U may be too narrow, but a U on Mo or W can also open a gap in a crystal that is really a metal.", "The magnetic orders were compared without spin–orbit coupling, which is strong on W, and can change which is lowest.", "r²SCAN+U can choose the wrong magnetic order, or give one to a crystal that really has none.", "A U can give moments to a compound with one d electron that really has none, as it does the metal SrVO₃, and VO₂, whose ions really pair.", "With a U, an order of the d orbitals can distort a crystal far more than it really does."], "caution": "Some of these results are doubtful; see the notes after them.", "values": {"formation_energy_eV_per_atom": -3.161, "energy_above_hull_meV_per_atom": 0, "band_gap_eV": 0.93, "density_g_per_cm3": 7.15, "volume_Å3_per_atom": 14.95, "magnetic_order": "ferromagnetic", "kind_of_order_is_decided_in_this_method": false, "net_moment_μB_per_formula_unit": 1.0, "band_gap_with_spin_orbit_eV": 0.94, "dimensions_of_bonding": 3, "is_polar": false, "nearest_neighbours_Å": {"W–O": 1.93, "Y–O": 2.2, "Ba–O": 2.88}, "neighbours": {"Ba1 and Ba2": "12 O at 2.88 to 3.10 Å [BaO₁₂ cuboctahedron]", "Y": "6 O (2 at 2.20, 2 at 2.23 and 2 at 2.28 Å) [YO₆ octahedron]", "W": "6 O (2 at 1.93, 2 at 2.01 and 2 at 2.02 Å) [WO₆ octahedron]", "O1, O2 and O3": "1 W at 1.93 to 2.02 Å, 1 Y at 2.20 to 2.28 Å and 4 Ba at 2.88 to 3.10 Å"}, "shortest_distances_of_other_pairs_Å": {"Ba–Y": 3.65, "Ba–W": 3.65}, "lowest_mixture_of_other_formulas": [{"formula": "Ba3Y2WO9", "space_group": "P-3m1", "share_of_atoms": 0.5, "formation_energy_eV_per_atom": -3.293, "structure_is_by_analogy": true}, {"formula": "Ba6Y2W3O18", "space_group": "R-3m", "share_of_atoms": 0.483, "formation_energy_eV_per_atom": -3.128, "structure_is_by_analogy": true}, {"formula": "W", "share_of_atoms": 0.017}], "energy_above_that_mixture_meV_per_atom": -2}, "structure": {"cell": {"a": 5.934, "c": 8.49}, "sites": [["Ba", "2e", 0, 0, 0.25], ["Ba", "2f", 0.5, 0.5, 0.25], ["Y", "2c", 0, 0.5, 0], ["W", "2d", 0, 0.5, 0.5], ["O", "4i", 0, 0.5, 0.2625], ["O", "4j", 0.2436, 0.2203, 0], ["O", "4j", 0.2885, 0.7533, 0]], "relaxed_in": "r²SCAN+U (U = 3 eV on W)", "before_relaxation": {"source": "a calculated one from the Materials Project", "space_group": "Pn-3", "origin_choice": 2, "cell": {"a": 8.526}, "sites": [["Ba", "2a", 0.25, 0.25, 0.25], ["Ba", "6d", 0.25, 0.75, 0.75], ["Y", "4b", 0, 0, 0], ["W", "4c", 0.5, 0.5, 0.5], ["O", "24h", 0.0128, 0.2361, 0.5165]]}}, "notes_on_the_results": {"notes": ["The crystal's relaxation began in space group Pn-3 with 40 atoms in the primitive cell, and didn't keep that symmetry.", "Through its 12 O, each Ba shares faces with 6 Ba, 4 Y and 4 W, and corners with 12 Ba. Through its 6 O, Y shares faces with 8 Ba, and corners with 6 W. Through its 6 O, W shares faces with 8 Ba, and corners with 6 Y.", "Without a learned potential's first steps, DFT ends in a similar structure, which isn't clearly lower.", "Another structure of this formula, one from the Materials Project in space group I4/mmm, lies 2 meV per atom above the crystal, which counts as a tie, and has nearly the same volume.", "The lowest calculated mixture of competing phases rests on the fitted energy of W, with which that metal's compounds are usually off by 0.1 eV for each of its atoms, and seldom by over 0.3. Alloys and other metal-rich compounds of W are left out in r²SCAN+U, and one of them might lower the mixture.", "The magnetic order is undecided, since the lowest states are too close to rank with confidence.", "The gap depends on the order: in r²SCAN+U and on the same k-points, another state, with opposed spins and no net moment, has a gap that is 0.21 eV wider.", "Occupations of the d shells' natural orbitals, out of 1 for each spin, with U = 3 eV on W: W, majority 0.96, 0.38, 0.36, 0.32, 0.30 and minority 0.36 × 2, 0.27 × 2, 0.22.", "The electrons with a U may settle in several states, and this is the lowest that a search found in this cell. The orbitals with a U have less symmetry than the starting structure, and the atoms were free to follow.", "Whether the band gap is direct is left open, since the calculated cell is nearly 2 copies of a smaller one, whose bands it folds together."]}, "run_times": {"relaxation_and_ground_state": ["The learned potential PET-MAD, first guess at the structure, which DFT may not use (40 atoms): 17 s on 4 vCPUs (Intel Xeon).", "r²SCAN+U single point, 36 runs: from 8 s (40 atoms, 3×3×3 k-mesh, spin-polarised) to 1.9 min (80 atoms, 18 k-points, spin-polarised, light settings) on 16 vCPUs, summing to 28 min.", "r²SCAN+U single point, 16 runs: from 19 s (40 atoms, 3×3×3 k-mesh, spin-polarised) to 9.2 min (40 atoms, 96 k-points, spin-polarised) on 4 vCPUs, summing to 37 min.", "r²SCAN+U single point, 2 runs (spin-polarised): 3 s (20 atoms, 150 k-points) and 4 s (40 atoms, 128 k-points) on one H100 GPU.", "r²SCAN+U search for the lowest filling of the orbitals, 6 runs (40 atoms, 4 k-points, spin-polarised, light settings): 58 s to 37 min each on 4 vCPUs, summing to 1.7 h.", "r²SCAN+U relaxation, 8 runs (40 atoms, spin-polarised): from 4 s (5×5×5 k-mesh, 2 steps) to 17 s (32 k-points, 20 steps) on one H100 GPU, summing to 79 s.", "r²SCAN+U relaxation (40 atoms, 32 k-points, spin-polarised, 5 steps): 1.8 min on 4 vCPUs (Intel Xeon Platinum 8175M).", "r²SCAN+U relaxation, 20 runs: from 20 s (40 atoms, 5×5×5 k-mesh, 4 steps) to 9.1 min (80 atoms, 48 k-points, spin-polarised, 2 steps) on 16 vCPUs, summing to 69 min.", "r²SCAN+U relaxation (40 atoms, 3×3×3 k-mesh, spin-polarised, 23 steps): 8.8 min on one H100 GPU.", "r²SCAN+U relaxation (40 atoms, 90 k-points, spin-polarised, 2 steps): 17 min on 32 vCPUs (Intel Xeon).", "r²SCAN+U single point, 3 runs (40 atoms, 3×3×3 k-mesh, spin-polarised): 47 s to 1.9 min each on 16 vCPUs (AMD EPYC), summing to 4.3 min.", "r²SCAN+U single point with band energies, 2 runs (20 atoms, 150 k-points, spin-polarised): 39 s (bands at 159 k-points) and 43 s (bands at 40 k-points) on 16 vCPUs.", "r²SCAN+U single point with band energies (20 atoms, 36 k-points, bands at 13 k-points, spin-polarised): 27 s on 4 vCPUs (Intel Xeon 6975P-C).", "r²SCAN+U+SOC single point with band energies (20 atoms, 36 k-points, bands at 13 k-points): 36 s on 16 vCPUs (AMD EPYC).", "Together these used 46 vCPU-hours and 10 min of an H100."]}}